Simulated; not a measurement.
{"formula": "KAgZnS2", "space_group": "Cmme", "property": "Bader charges", "method": {"name": "r²SCAN+rVV10, with Bader's analysis of the density", "program": "our DFT code", "known_error": "In our tests on over 100 crystals, our DFT code's and VASP's mean charges of an element differed by 0.01 e in the median, and by about 0.3 e at most, in perchlorates, where our DFT code's match a calculation with all the electrons."}, "notes": ["A Bader charge is not an oxidation state: in a salt it's usually smaller, and in an alloy it also counts how the atoms share the space.", "Our own script averages the atoms' charges, and gives any maximum of the density on a bond between two like atoms of a non-metal or metalloid to those atoms.", "The remaining notes are on the crystal's structure and ground state.", "r²SCAN+rVV10 puts Cu's and Ag's filled d levels too high, so such a compound's gap is typically 0.6 to 1.1 eV too narrow, and can close."], "structure": {"cell": {"a": 5.749, "b": 13.104, "c": 6.248}, "sites": [["K", "4g", 0, 0.25, 0.2627], ["Ag", "4c", 0, 0, 0], ["Zn", "4b", 0.25, 0, 0.5], ["S", "8m", 0, 0.109, 0.6974]], "relaxed_in": "r²SCAN+rVV10", "starting_structure": "a calculated one from the Alexandria database"}, "values": {"mean_charges_e": {"K": 0.85, "Ag": 0.26, "Zn": 0.91, "S": -1.01}, "mean_basin_volumes_Å3": {"K": 22.6, "Ag": 22.6, "Zn": 12.5, "S": 29.9}}, "ground_state": {"method": "r²SCAN+rVV10", "program": "our DFT code", "energy_above_hull_meV_per_atom": 32, "magnetic_order": "none"}, "notes_on_the_results": {"notes": ["The remaining notes are on the crystal's structure and ground state.", "The crystal's relaxation began in space group P2/c with 10 atoms in the primitive cell, and ended within 0.03 Å of the higher symmetry of space group Cmme."]}, "run_times": {"this_property": ["Our DFT code, r²SCAN+rVV10 single point with Bader charges (10 atoms, 162 k-points): 43 s on 4 vCPUs (Intel Xeon)."]}}